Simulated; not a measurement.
{"formula": "V3O5", "space_group": "P-1", "property": "magnetic ordering temperature, exchange couplings and magnons", "method": {"name": "r²SCAN+U (U = 1 eV on V) fit to collinear orders' energies, with a classical Monte Carlo", "program": "The DFT code and UppASD 6.0.2", "known_error": "On oxides and fluorides with a U it was mostly too low, and came within a quarter of the measured ordering temperature for 7 of 9 in our first test but only 1 of 11 in a second, where it gave 0.1 to 2 times the measured one, and it was far too high for a ferromagnetic iodide."}, "notes": ["The Curie–Weiss temperature is much rougher than an ordering temperature, and can have the wrong sign where couplings compete.", "A coupling's neighbours are the number of such pairs that an atom of its first site has, on average.", "With a U the couplings and magnons may still be too strong. Classical spins order too low, which can hide that in the temperature.", "An element's sites are numbered as they come in the structure.", "The remaining notes are on the crystal's structure and ground state.", "In our tests on oxides, the gap in r²SCAN with a U missed measured ones by 0.5 eV on average, and was about as often too wide as too narrow.", "r²SCAN+U can choose the wrong magnetic order, or give one to a crystal that really has none.", "With a U, an order of the d orbitals can distort a crystal far more than it really does."], "structure": {"cell": {"a": 5.085, "b": 5.62, "c": 6.948, "alpha": 108.93, "beta": 90.8, "gamma": 116.69}, "sites": [["V", "1a", 0, 0, 0], ["V", "1b", 0, 0, 0.5], ["V", "2i", 0.3617, 0.7329, 0.2758], ["V", "2i", 0.3722, 0.7381, 0.7768], ["O", "2i", 0.0502, 0.3956, 0.1647], ["O", "2i", 0.1926, 0.9921, 0.2485], ["O", "2i", 0.2673, 0.8333, 0.5515], ["O", "2i", 0.3471, 0.3728, 0.6613], ["O", "2i", 0.4167, 0.1531, 0.9389]], "relaxed_in": "r²SCAN+U (U = 1 eV on V)", "starting_structure": "a calculated one from the Materials Project"}, "values": {"curie_temperature_K": 131, "mean_field_temperature_K": 213, "curie_weiss_temperature_K": 178, "model_keeps_the_order": true, "magnon_bandwidth_meV": 157, "spin_wave_stiffness_meV_Å2": 72, "exchange_stiffness_pJ_per_m": 1.8, "mean_spins_with_what_they_induce_μB": {"V2": 2.0, "V1": 2.0, "V3": 1.0, "V4": 2.0}, "chief_couplings": [{"pair": "V3–V4", "distance_Å": 2.81, "neighbours": 1, "J_meV": 5.0}, {"pair": "V3–V4", "distance_Å": 3.4, "neighbours": 1, "J_meV": 15.8}, {"pair": "V3–V4", "distance_Å": 3.4, "neighbours": 1, "J_meV": 5.7}, {"pair": "V3–V4", "distance_Å": 3.47, "neighbours": 1, "J_meV": 15.5}, {"pair": "V1–V4", "distance_Å": 2.99, "neighbours": 2, "J_meV": 4.0}, {"pair": "V1–V4", "distance_Å": 3.04, "neighbours": 2, "J_meV": -5.7}, {"pair": "V2–V3", "distance_Å": 3.03, "neighbours": 2, "J_meV": 2.0}, {"pair": "V1–V3", "distance_Å": 3.46, "neighbours": 2, "J_meV": 11.4}, {"pair": "V1–V3", "distance_Å": 3.68, "neighbours": 2, "J_meV": 1.4}, {"pair": "V2–V1", "distance_Å": 3.47, "neighbours": 2, "J_meV": 5.8}, {"pair": "V2–V4", "distance_Å": 3.49, "neighbours": 2, "J_meV": 13.4}, {"pair": "V2–V4", "distance_Å": 3.7, "neighbours": 2, "J_meV": 6.0}]}, "measured": ["The measured magnetic order is antiferromagnetic, at low temperature, for the crystal whose published structure has space group P2/c (quoted by Hu et al., Chemical Reviews, 2023).", "The measured Néel temperature is 75 K, for the crystal whose published structure has space group P2/c (quoted by Baldassarre et al., arXiv:cond-mat/0701742, 2007).", "A real order can be non-collinear, or repeat over a longer distance than any of the few arrangements that are calculated.", "Measured on V3O5 (monoclinic, high-temperature, C2/c): Curie-Weiss temperature -256 K (above the 430 K transition).", "Measured on V3O5 (C2/c): Curie-Weiss temperature -97 K (fit above the metal-insulator transition)."], "ground_state": {"method": "r²SCAN+U", "program": "dft", "energy_above_hull_meV_per_atom": 0, "magnetic_order": "ferromagnetic"}, "notes_on_the_results": {"notes": ["The couplings are from the energies of collinear orders, with the relaxed crystal held. 28 runs were made, in cells of up to 64 atoms, of which 5 are left out, for moments that changed their sizes or directions. The k-meshes have 36 to 60 points.", "They are fitted to E = −Σ J e·e over pairs of unit vectors, so a positive J favours parallel spins. There are 18 couplings, out to 3.8 Å, which take in those of longer bonds. Of the couplings, 6 are too small to tell from none, and taken as none. The fit misses the energies by 0.50 meV per spin, where those energies span 50 meV per spin.", "All of one atom's couplings add up to: V2 +54.5, V1 +33.7, V3 +56.7, V4 +59.6 meV.", "In the model this order is stable against every small turn, so no spiral, canting or other order lies lower.", "The magnons are from linear spin-wave theory without anisotropy. Their stiffness is the geometric mean of three principal values that run from 34 to 120 meV Å².", "With the same couplings, quantum spins that all had one S would have mean-field and Curie–Weiss temperatures (S + 1)/S times as large as these classical ones. But the model's moments differ in size, and if the real spins do too, no such factor holds.", "The remaining notes are on the crystal's structure and ground state.", "The crystal's relaxation began in space group C2/c with 16 atoms in the primitive cell, and didn't keep that symmetry."]}, "run_times": {"this_property": ["r²SCAN+U single point, 28 runs (spin-polarised): from 35 s (32 atoms, 60 k-points) to 14 min (64 atoms, 36 k-points) on 16 vCPUs, summing to 69 min.", "UppASD, classical Heisenberg Monte Carlo temperature scan with the model's ground state and spin waves (12 spins and 48 couplings per cell, supercells of some thousands of spins): 23 s on 16 vCPUs (AMD EPYC).", "Together these used 19 vCPU-hours."]}}